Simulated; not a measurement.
{"formula": "SrAu2Ge2", "space_group": "I4/mmm", "property": "phonon spectrum", "method": {"name": "harmonic phonons by finite displacements in r²SCAN", "program": "The DFT code for the forces and phonopy 4.13 for the interpolation, with our own scripts for the force constants and sums", "known_error": "In our tests on crystals that r²SCAN makes metals without moments, the entropy at 298 K was typically 2% from the measured one and at worst 13% too low (13 crystals), the highest optical frequency at Γ, without any longitudinal shift, typically 4% and at worst 14% (14), and the zone's boundary wasn't tested."}, "notes": ["The force constants are from frozen waves at 10 distinct wavevectors, on a superlattice that is at least 12 Å across.", "The electrons are smeared by 0.15 eV, which weakens any anomaly that comes from the Fermi surface.", "The sums over the modes are given whether or not the crystal survives to each temperature, and leave out anharmonicity, thermal expansion and the electrons' part.", "The k-points can move a metal's low modes far: in our tests a denser mesh raised one by half in one metal, and made a large imaginary one real in another.", "An instability that the Fermi surface causes between the calculated wavevectors could be missed, as could a weak one to a uniform strain.", "The Debye temperature is that of a Debye spectrum with the same mean frequency, and can lie far from the usual one, which rests on the sound waves.", "The dispersion's lines are in the reciprocal axes of the conventional cell, and run from Γ up to the wave that doubles the primitive cell. A point with * is interpolated, which is least sure for the lowest branches, and can make a real mode imaginary.", "Wavevectors q are in the reciprocal axes of the conventional cell.", "The values leave out spin–orbit coupling."], "structure": {"cell": {"a": 4.549, "c": 10.365}, "sites": [["Sr", "2a", 0, 0, 0], ["Au", "4d", 0, 0.5, 0.25], ["Ge", "4e", 0, 0, 0.3789]], "relaxed_in": "r²SCAN", "starting_structure": "a measured one from the Crystallography Open Database"}, "values": {"has_imaginary_modes": false, "highest_frequency_cm-1": 217, "optical_frequencies_at_gamma_cm-1": [21, 21, 52, 97, 97, 117, 129, 149, 149, 169, 169, 217], "frequencies_at_zone_boundary_cm-1": {"q = (0, 0, 1)": [23, 23, 39, 39, 62, 71, 93, 93, 109, 148, 148, 149, 168, 168, 210], "q = (1/2, 1/2, 0)": [24, 44, 45, 52, 59, 74, 100, 101, 110, 145, 156, 156, 159, 160, 212], "q = (1/2, 0, 1/2)": [33, 34, 44, 46, 61, 65, 104, 107, 114, 135, 152, 155, 158, 160, 209]}, "dispersion_cm-1": {"(ζ, 0, 0)": {"ζ = 0": [0, 0, 0, 21, 21, 52, 97, 97, 117, 129, 149, 149, 169, 169, 217], "ζ = 1/4*": [21, 21, 28, 43, 49, 58, 103, 103, 110, 127, 146, 147, 165, 168, 214], "ζ = 1/2": [29, 36, 44, 50, 53, 68, 105, 105, 113, 134, 151, 151, 159, 166, 211], "ζ = 3/4*": [26, 40, 44, 49, 60, 63, 98, 103, 108, 142, 151, 155, 162, 163, 210], "ζ = 1": [23, 23, 39, 39, 62, 71, 93, 93, 109, 148, 148, 149, 168, 168, 210]}, "(ζ, ζ, 0)": {"ζ = 0": [0, 0, 0, 21, 21, 52, 97, 97, 117, 129, 149, 149, 169, 169, 217], "ζ = 1/8*": [13, 26, 30, 32, 40, 50, 98, 102, 113, 127, 145, 150, 166, 169, 215], "ζ = 1/4": [23, 40, 43, 48, 49, 63, 99, 107, 108, 127, 145, 152, 160, 167, 212], "ζ = 3/8*": [24, 44, 45, 52, 58, 72, 100, 103, 108, 136, 155, 155, 158, 162, 212], "ζ = 1/2": [24, 44, 45, 52, 59, 74, 100, 101, 110, 145, 156, 156, 159, 160, 212]}, "(0, 0, ζ)": {"ζ = 0": [0, 0, 0, 21, 21, 52, 97, 97, 117, 129, 149, 149, 169, 169, 217], "ζ = 1/4*": [13, 13, 20, 20, 28, 52, 96, 96, 115, 129, 148, 148, 168, 168, 217], "ζ = 1/2": [15, 15, 29, 29, 51, 54, 95, 95, 111, 133, 146, 146, 167, 167, 217], "ζ = 3/4*": [20, 20, 37, 37, 59, 66, 94, 94, 109, 142, 147, 147, 167, 167, 213], "ζ = 1": [23, 23, 39, 39, 62, 71, 93, 93, 109, 148, 148, 149, 168, 168, 210]}}, "density_of_states": {"bin_width_cm-1": 20, "percent_of_modes": [1, 13, 20, 6, 4, 16, 5, 20, 8, 0, 7]}, "mean_frequency_cm-1": 104, "mean_frequency_by_element_cm-1": {"Sr": 106, "Au": 60, "Ge": 147}, "debye_temperature_of_the_mean_frequency_K": 200, "widest_gap_cm-1": 40, "branch_groups": [{"branches": 6, "range_cm-1": [0, 74], "kinetic_energy_percent": {"Au": 86, "Ge": 11}}, {"branches": 3, "range_cm-1": [93, 117], "kinetic_energy_percent": {"Sr": 87}}, {"branches": 5, "range_cm-1": [126, 169], "kinetic_energy_percent": {"Ge": 83, "Au": 13}}, {"branches": 1, "range_cm-1": [209, 217], "kinetic_energy_percent": {"Ge": 97}}], "zero_point_energy_meV_per_atom": 19.4, "vibrational_free_energy_meV_per_atom": {"50 K": 17, "100 K": 9, "200 K": -22, "298 K": -65, "600 K": -242, "1000 K": -535}, "vibrational_entropy_J_per_K_mol_atoms": {"50 K": 10.1, "100 K": 21.8, "200 K": 37.2, "298 K": 46.8, "600 K": 64.0, "1000 K": 76.7}, "isochoric_heat_capacity_J_per_K_mol_atoms": {"50 K": 13.3, "100 K": 20.2, "200 K": 23.5, "298 K": 24.3, "600 K": 24.8, "1000 K": 24.9}, "isochoric_specific_heat_at_298_K_J_per_g_K": 0.194, "mean_on_site_force_constant_N_per_m": {"Sr": 60, "Au": 57, "Ge": 102}, "rms_displacement_along_one_axis_at_298_K_Å": {"Sr": 0.103, "Au": 0.142, "Ge": 0.122}, "rms_displacement_along_one_axis_at_0_K_Å": {"Sr": 0.044, "Au": 0.043, "Ge": 0.046}, "rms_displacement_by_axis_at_298_K_Å": {"Sr": {"c": 0.109, "perpendicular to c": 0.1}, "Au": {"c": 0.132, "perpendicular to c": 0.146}, "Ge": {"c": 0.121, "perpendicular to c": 0.122}}}, "ground_state": {"method": "r²SCAN", "program": "dft", "energy_above_hull_meV_per_atom": 0, "magnetic_order": "none"}, "notes_on_the_results": {"notes": ["The zone's boundary is listed only where a wave doubles the cell. The softest mode there has 75% of its kinetic energy on Au and 25% on Ge, and moves the atoms mostly perpendicular to c."]}, "run_times": {"this_property": ["r²SCAN single point (5 atoms, 1,024 k-points): 13 s on 4 vCPUs (AMD EPYC).", "r²SCAN single point, 35 runs: from 16 s (5 atoms, 1,024 k-points) to 1.9 min (20 atoms, 256 k-points) on 16 vCPUs (AMD EPYC), summing to 37 min.", "phonopy, phonon spectrum and thermal properties from given force constants (5 atoms): 2 s on 4 vCPUs (AMD EPYC).", "phonopy, phonon density of states from given force constants (5 atoms): 2 s on 4 vCPUs (AMD EPYC).", "phonopy, phonon dispersion from given force constants (5 atoms): 1 s on 4 vCPUs (AMD EPYC).", "Together these used 9.8 vCPU-hours."]}}